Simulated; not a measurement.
{"formula": "KNa(O2)2", "space_group": "P2/c", "property": "magnetic ground state among collinear orders", "method": {"name": "r²SCAN", "program": "dft", "known_error": "On insulators without a U in our tests, it told rightly whether a magnet has a net moment or is an antiferromagnet in 124 of 135, missed measured ordered moments by 0.4 μB on average, and gave an order to 9 of 22 that really have none. Its competing phases and elements may have used any of our builds. Put on one zero, their energies agreed within 0.13 meV per atom in nine of ten, but about one magnetic run in fifty ended in another state."}, "notes": ["The moments are spins alone, and a site's is that within a sphere whose radius is about 0.4 of its atom's shortest bond.", "A label such as O1 counts that element's sites, in the structure's order.", "Where the moments lie on non-metals, the gap in r²SCAN can be far narrower than a hybrid functional's."], "caution": "Some of these results are doubtful; see the notes after them.", "structure": {"cell": {"a": 7.001, "b": 3.937, "c": 7.51, "beta": 116.81}, "sites": [["K", "2e", 0, 0.1611, 0.25], ["Na", "2f", 0.5, 0.6515, 0.25], ["O", "4g", 0.2712, 0.1652, 0.0868], ["O", "4g", 0.2875, 0.3397, 0.942]], "relaxed_in": "r²SCAN", "starting_structure": "a calculated one from the Alexandria database"}, "values": {"magnetic_order": "antiferromagnetic", "kind_of_order_is_decided_in_this_method": false, "net_moment_μB_per_formula_unit": 0.0, "site_moments_μB": {"O1": [0.31, -0.31], "O2": [0.32, -0.32]}, "list_of_orders_from_another_structure_or_filling": [{"order": "parallel spins", "energy_meV_per_magnetic_atom": 0}, {"order": "spins opposed in none of the O2–O2 pairs at 2.91 Å, all of the O1–O1 pairs at 3.46 Å, all of the O1–O2 pairs at 4.00 Å and none of the O2–O2 pairs at 5.20 Å", "energy_meV_per_magnetic_atom": 4.9}, {"order": "spins opposed in all of the O2–O2 pairs at 2.91 Å, none of the O1–O1 pairs at 3.46 Å, none of the O1–O2 pairs at 4.00 Å and all of the O2–O2 pairs at 5.20 Å", "energy_meV_per_magnetic_atom": 10.0}]}, "ground_state": {"method": "r²SCAN", "program": "dft", "energy_above_hull_meV_per_atom": 20}, "notes_on_the_results": {"notes": ["By their coarse meshes of k-points, the list's energies can be several meV off.", "The runs in the list of orders had another structure, spin state or filling of the orbitals than the ground state, so their energies don't measure the coupling of its spins.", "The crystal's relaxation began in space group C2/m with 6 atoms in the primitive cell, and didn't keep that symmetry.", "The magnetic order is undecided, since the orders that were compared may have ended in different structures or states. The values are for the one that ends lowest. Spins are parallel out to 2.98 Å, and opposed in all of the O1–O1 pairs at 3.03 Å and in all of the O1–O2 pairs at 3.26 Å.", "This is the lowest state found from 29 collinear starts. The list's distances and energies, per O, are from rougher runs with fewer k-points, on the structure to which parallel spins first relaxed. The order that ends lowest has half of O2–O2 at 2.91 Å, half of O1–O1 at 3.46 Å, all of O1–O2 at 4.00 Å and all of O2–O2 at 5.20 Å opposed. With the two compared states relaxed and with the full k-points, this state lies 1.7 meV per O below parallel spins. The list leaves out further rough runs on this state's own structure, in which the closest order of another kind lies 1.8 meV per O above it. The list leaves out this state, since none of those runs has its radicals' directions, and by the final runs it lies 15.0 meV per O below the list's zero.", "Parallel spins end 13.3 meV per O lower from a later start than from their first one, which may come from another structure, other moments or another filling of the orbitals."]}}